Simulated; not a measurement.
{"formula": "Cs4BrClF2", "space_group": "P2/m", "property": "refractive index and optical absorption", "method": {"name": "r²SCAN+rVV10 by independent particles, moved to HSE06's gap, without excitons, local fields, phonons or spin–orbit coupling", "program": "dft", "known_error": "In our tests on 54 crystals with direct gaps over 1.2 eV, it missed the refractive index measured below the gap by 3% on average, while Abbe numbers were about a quarter too high, and absorption near the edge was often only half the measured."}, "notes": ["The onsets rest on HSE06's gap, which is too narrow in such halides, and leave out excitons, which lower a real edge and so take back part of that error. In our tests on five, that gap lay from 1.5 eV under the measured edge of absorption to 0.3 above it.", "The remaining notes are on the crystal's structure and ground state.", "The gap of a halide in r²SCAN+rVV10 is typically 25 to 35% too narrow, by our tests."], "caution": "Some of these results are doubtful; see the notes after them.", "values": {"refractive_index_at_long_wavelengths": 1.61, "electronic_permittivity": 2.58, "refractive_index_at_589_nm": 1.62, "refractive_index_at_589_nm_by_polarisation": {"along b": 1.62, "along a": 1.62, "perpendicular to the ab plane": 1.64}, "birefringence_at_long_wavelengths": 0.02, "birefringence_at_589_nm": 0.022, "abbe_number": 49, "onset_of_direct_absorption_at_1_per_μm_eV": 6.04, "onset_above_band_gap_eV": 0.17, "onset_of_direct_absorption_at_10_per_μm_eV": 6.64, "direct_absorption_at_589_nm_per_μm": 0, "efficiency_of_an_ideal_solar_cell_0.5_μm_thick_by_direct_absorption_percent": 0.0}, "structure": {"cell": {"a": 7.821, "b": 4.511, "c": 8.12, "beta": 108.71}, "sites": [["Cs", "2m", 0.2405, 0, 0.7055], ["Cs", "2n", 0.2715, 0.5, 0.299], ["Br", "1a", 0, 0, 0], ["Cl", "1e", 0.5, 0.5, 0], ["F", "1f", 0, 0.5, 0.5], ["F", "1g", 0.5, 0, 0.5]], "relaxed_in": "r²SCAN+rVV10", "starting_structure": "a calculated one from the Alexandria database"}, "ground_state": {"method": "r²SCAN+rVV10", "program": "dft", "energy_above_hull_meV_per_atom": 54, "magnetic_order": "none"}, "notes_on_the_results": {"notes": ["Every transition is moved up by 0.71 eV, which makes the least direct gap 5.87 eV, as in HSE06. That is also its band gap.", "The transition across r²SCAN+rVV10's least direct gap, at Γ, is weak: its Kane energy 2|p|²/m is 0.73 eV, as a mean over polarisations. The first transition at that point whose mean Kane energy is 1 eV or more lies 0.11 eV higher.", "Some polarisation reaches 1 per μm at 5.94 eV, and at 6.23 eV all of them do, a spread of 0.29 eV. The first polarisation lies along b and the last nearly perpendicular to the ab plane, 90° apart.", "Up to 13 eV, the mean ε₂, smoothed by 0.1 eV, has peaks of 2.5 at 8.5 eV and 2.9 at 10.1 eV.", "Spin–orbit coupling, which is left out, narrows the band gap by 0.09 eV, and may move the onsets by as much."]}, "run_times": {"this_property": ["HSE06 single point with band energies (8 atoms, 16 k-points, bands at 2 k-points): 17 s on 16 vCPUs (Intel Xeon).", "r²SCAN+rVV10 single point with independent-particle optics (8 atoms, 54 k-points, 79 bands, k·p interpolation between the k-points): 62 s on 4 vCPUs (Intel Xeon).", "r²SCAN+rVV10 single point with independent-particle optics (8 atoms, 54 k-points, 1 k-point for the optics, 26 empty bands): 22 s on 4 vCPUs (Intel Xeon).", "Together these used 10 vCPU-minutes."]}}